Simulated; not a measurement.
{"formula": "La2NiPtO6", "space_group": "P2_1/c", "property": "relaxed structure and formation energy", "method": {"name": "r²SCAN+U (U = 2.4 eV on Ni)", "program": "our DFT code", "known_error": "On oxides and halides with a U in our tests, it missed measured formation enthalpies by 0.03 eV per atom and volumes by 1% on average. Its competing phases and elements may have used any of our builds. Put on one zero, their energies agreed within 0.13 meV per atom in nine of ten, but about one magnetic run in fifty ended in another state."}, "notes": ["A learned potential took the relaxation's first steps, and DFT finished it. No distortion of lower symmetry was looked for, except any that an order of spins or orbitals brings, so the crystal may be unstable against one.", "The values with spin–orbit coupling rest on a further run, with no atom moved and the spins started along c. All the others leave it out. In our tests on six compounds, our DFT code and VASP differed by 0.01 eV per atom on average in the coupling's effect on the formation energy.", "The hull is built from a list of measured and predicted phases of these elements, in the same method. Most of those were relaxed by a learned potential and then loosely by DFT, which in a few left the potential's cell as it was.", "The energies of the metals with a U, and of O₂, F₂ and Cl₂, each have a shift that is fitted to measured formation enthalpies.", "A label such as O1 counts that element's sites, in the structure's order.", "The formation energy is relative to double hcp La, Ni's fitted energy, fcc Pt and O₂'s fitted energy.", "Our list of phases has no other structure of this formula, so none was compared.", "Its gap is called direct or indirect in the zone of the magnetic cell, which is twice as large as the crystal's primitive cell and folds its bands.", "In our tests on oxides of divalent Mn or Ni, the gap in r²SCAN with a U was mostly too narrow, by up to 1.8 eV.", "With spin–orbit coupling a gap in r²SCAN+U is usually too narrow, so it needn't be nearer the real one than the gap without.", "r²SCAN+U can choose the wrong magnetic order, or give one to a crystal that really has none."], "caution": "Some of these results are doubtful; see the notes after them.", "structure": {"cell": {"a": 5.572, "b": 5.669, "c": 9.666, "beta": 125.1}, "sites": [["La", "4e", 0.2387, 0.0488, 0.7495], ["Ni", "2a", 0, 0, 0], ["Pt", "2d", 0.5, 0, 0.5], ["O", "4e", 0.1616, 0.2046, 0.4539], ["O", "4e", 0.2508, 0.7092, 0.4533], ["O", "4e", 0.3386, 0.02, 0.2516]], "relaxed_in": "r²SCAN+U (U = 2.4 eV on Ni)", "before_relaxation": {"source": "a calculated one from the Open Quantum Materials Database", "space_group": "P2_1/c", "cell": {"a": 5.561, "b": 5.653, "c": 9.633, "beta": 125.13}, "sites": [["La", "4e", 0.2382, 0.0498, 0.7492], ["Ni", "2a", 0, 0, 0], ["Pt", "2d", 0.5, 0, 0.5], ["O", "4e", 0.1569, 0.2057, 0.4517], ["O", "4e", 0.2478, 0.7068, 0.4514], ["O", "4e", 0.3408, 0.0213, 0.25]]}}, "values": {"formation_energy_eV_per_atom": -2.464, "energy_above_hull_meV_per_atom": 0, "band_gap_eV": 2.22, "gap_is_direct": false, "least_direct_gap_eV": 2.3, "density_g_per_cm3": 8.34, "volume_Å3_per_atom": 12.49, "magnetic_order": "antiferromagnetic", "kind_of_order_is_decided_in_this_method": true, "net_moment_μB_per_formula_unit": 0.0, "formation_energy_with_spin_orbit_eV_per_atom": -2.474, "band_gap_with_spin_orbit_eV": 2.11, "dimensions_of_bonding": 3, "is_polar": false, "nearest_neighbours_Å": {"Pt–O": 2.03, "Ni–O": 2.05, "La–O": 2.39}, "neighbours": {"La": "8 O at 2.39 to 2.79 Å [2 more O at 3.23 to 3.27 Å]", "Ni": "6 O (2 at 2.05 and 4 at 2.07 Å) [NiO₆ octahedron]", "Pt": "6 O at 2.03 Å [PtO₆ octahedron]", "O1": "1 Pt at 2.03 Å, 1 Ni at 2.07 Å (Pt–O–Ni 151°) and 3 La (1 at 2.42, 1 at 2.65 and 1 at 2.78 Å)", "O2": "1 Pt at 2.03 Å, 1 Ni at 2.07 Å (Pt–O–Ni 151°) and 3 La (1 at 2.42, 1 at 2.65 and 1 at 2.79 Å)", "O3": "1 Pt at 2.03 Å, 1 Ni at 2.05 Å (Pt–O–Ni 152°) and 2 La at 2.39 and 2.50 Å"}, "shortest_distances_of_other_pairs_Å": {"La–Ni": 3.23, "La–Pt": 3.24, "La–La": 3.89, "Ni–Pt": 3.95}, "lowest_mixture_of_other_formulas": [{"formula": "La5Pt2O12", "space_group": "C2/m", "share_of_atoms": 0.633, "formation_energy_eV_per_atom": -2.815, "structure_is_from": "Alexandria"}, {"formula": "NiO", "space_group": "Fm-3m", "share_of_atoms": 0.2, "formation_energy_eV_per_atom": -1.234, "structure_is_from": "the Materials Project"}, {"formula": "La2Pt2O5", "space_group": "P4_2/m", "share_of_atoms": 0.086, "formation_energy_eV_per_atom": -2.462, "structure_is_by_analogy": true}, {"formula": "La3Pt3O11", "space_group": "Pn-3", "share_of_atoms": 0.081, "formation_energy_eV_per_atom": -2.187, "structure_is_from": "the Materials Project"}], "energy_above_that_mixture_meV_per_atom": -47}, "notes_on_the_results": {"notes": ["Through its 8 O, La shares faces with 1 Ni and 1 Pt, edges with 4 La, 2 Ni and 2 Pt, and corners with 6 La, 1 Ni and 1 Pt. Through its 6 O, Ni shares faces with 2 La, edges with 4 La, and corners with 2 La and 6 Pt. Through its 6 O, Pt shares faces with 2 La, edges with 4 La, and corners with 2 La and 6 Ni.", "The relaxed crystal is itself among the listed phases, one built by analogy with a form of Pr₂NiPtO₆.", "Occupations of the d shells' natural orbitals, out of 1 for each spin, with U = 2.4 eV on Ni: Ni, majority 1.00 × 2, 0.99, 0.98 × 2 and minority 0.99 × 3, 0.15 × 2.", "Its band edges weren't searched for again with spin–orbit coupling, so its gap with that may be too wide."]}, "run_times": {"relaxation_and_ground_state": ["Our DFT code, r²SCAN+U single point, 4 runs (20 atoms): from 9 s (36 k-points, light settings) to 22 s (36 k-points, spin-polarised) on 4 vCPUs (AMD EPYC), summing to 62 s.", "Our DFT code, r²SCAN+U single point, 10 runs (spin-polarised): from 9 s (20 atoms, 36 k-points, light settings) to 52 s (40 atoms, 80 k-points) on 16 vCPUs, summing to 3.5 min.", "Our DFT code, r²SCAN+U relaxation (20 atoms, 36 k-points, spin-polarised, 6 steps): 11 s on 16 vCPUs (AMD EPYC).", "Our DFT code, r²SCAN+U single point with band energies, 4 runs (40 atoms, spin-polarised): from 30 s (12 k-points, bands at 12 k-points) to 84 s (80 k-points, bands at 38 k-points) on 16 vCPUs (AMD EPYC), summing to 4.2 min.", "Our DFT code, r²SCAN+U+SOC single point with band energies (40 atoms, 12 k-points, bands at 12 k-points): 6.3 min on 16 vCPUs (AMD EPYC).", "Together these used 3.9 vCPU-hours."]}}